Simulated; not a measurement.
{"formula": "Cu3NbTe4", "space_group": "P-43m", "property": "point defect", "of": {"defect": "F on Te's site"}, "method": {"name": "r²SCAN+rVV10 supercell at one k-point, searched from several starting structures in PBEsol, corrected for its size, and set against HSE06's band edges", "program": "VASP 6.6.1, with our DFT code for the band edges and the permittivity, and pydefect 0.10.1 for the correction", "known_error": "Twenty donors' levels were 0.15 eV from measured ones on average, but the seven deeper than 0.1 eV were 0.4 off and the worst 1.4; formation energies were 0.5 eV off for Schottky and Frenkel pairs, nearly all in halides, and a like calculation of neutral oxygen vacancies was 0.8 eV off."}, "notes": ["Charges from +1 to −1 were calculated, in a supercell of 48 atoms whose images lie 10.2 Å apart. There, at one mean-value k-point, away from Γ, VASP relaxed eleven defect structures with PBEsol, and then, with r²SCAN+rVV10, the best at each charge that the defect held. A relaxation stops, often at its first step in the second functional, once it is predicted to gain under 4 meV more in the first or 8 meV in the second, and that gain is counted. One that runs out of steps may have up to 50 meV left. The size correction (after Kumagai and Oba) uses a static permittivity of 9.8.", "F₂ is taken as no richer than at 1000 K and 1 bar, and all else is at 0 K.", "Only the nearest neighbours are listed, so longer bonds may be left out.", "The remaining notes are on the crystal's structure and ground state.", "r²SCAN+rVV10 puts Cu's and Ag's filled d levels too high, so such a compound's gap is typically 0.6 to 1.1 eV too narrow, and can close."], "caution": "Some of these results are doubtful; see the notes after them.", "values": {"host_band_gap_eV": 1.52, "stable_charges": [1, 0], "further_charges_may_be_stable": true, "transition_levels": [{"charges": "+1/0", "above_valence_band_eV": 1.23, "below_conduction_band_eV": 0.3}], "formation_energy_with_fermi_level_at_valence_band_top_eV": {"+1": 1.49, "0": 2.71, "-1": 4.28}, "formation_energy_with_fermi_level_in_mid_gap_eV": 2.25, "growth_for_these_energies": {"favours_the_defect": "most", "chemical_potentials_from_elements_at_0_K_eV": {"F": -3.8, "Te": -0.37}, "in_equilibrium_with": ["elemental Cu", "solid NbF₅ from the Materials Project", "solid Nb₂F₅ from the Materials Project"]}, "unpaired_electrons": {"+1": 0, "0": 1}}, "structure": {"cell": {"a": 5.906}, "sites": [["Cu", "3c", 0, 0.5, 0.5], ["Nb", "1b", 0.5, 0.5, 0.5], ["Te", "4e", 0.2408, 0.2408, 0.2408]], "relaxed_in": "r²SCAN+rVV10", "starting_structure": "a calculated one from the Materials Project"}, "ground_state": {"method": "r²SCAN+rVV10", "program": "our DFT code", "energy_above_hull_meV_per_atom": 0, "magnetic_order": "none"}, "notes_on_the_results": {"notes": ["Aligned by the mean electrostatic potential, HSE06's valence-band top lies 0.34 eV below r²SCAN+rVV10's, and its conduction-band bottom 0.11 eV above r²SCAN+rVV10's, whose gap is 1.07 eV with the supercell's settings. These values leave out spin–orbit coupling, which narrows the ground state's gap by 0.08 eV. Unless it is said below, a deep level stays put while those edges move, so its depth changes by that edge's shift.", "No negative state was found to be stable in the gap (though the crossing (0/−1) lies only 0.05 eV inside the conduction band). At a charge of 0 the electron has a wide orbital made of the band's own states, so that electron's energy is counted from the conduction-band bottom, and moves with it from r²SCAN to HSE06.", "At a charge of +1, it has 1 Nb at 1.93 Å, where Te had 3 Cu at 2.59 Å and 1 Nb at 2.65 Å (of which 3 Cu are now 2.82 to 2.88 Å away), and lies 0.7 Å off the site. At a charge of 0, with one unpaired electron and 70% of the atoms' spin on one Nb, it has 1 Nb at 1.93 Å, where Te had 3 Cu at 2.59 Å and 1 Nb at 2.65 Å (of which 3 Cu are now 2.87 to 2.96 Å away), and lies 0.7 Å off the site.", "At a charge of −1 it or the atoms near it can rearrange, but the best such structure that was found misses being stable by 0.05 eV where it comes nearest: it has 1 Nb at 2.01 Å and 2 Cu at 2.39 to 2.64 Å, where Te had 3 Cu at 2.59 Å and 1 Nb at 2.65 Å (of which 1 Cu is now 3.13 Å away), and lies 0.9 Å off the site.", "The following capture's numbers are only for information, and aren't settled, since a carrier has a wide orbital, which so small a cell confines. At a charge of 0 the defect can capture a hole from the valence-band top, which frees 1.22 eV. The atoms then move, by 1.7 amu^½ Å in mass-weighted distance, and give 0.08 eV to phonons, so the emission peaks at 1.15 eV. They relax too little within the cell for the phonons' energy to be told from noise, but by a classical estimate the band is 0.15 eV wide at half its height at 300 K. As it came, that energy is 22 meV, for a Huang–Rhys factor of 3.5, which is only for information. The two states' parabolas cross 4.3 eV up, which is the classical barrier to capture without light. Any error in HSE06's gap passes into these energies.", "At a charge of −1 the extra electrons spread widely from each of the search's usual starting structures that settled in PBEsol, whose conduction band lies too low. So four distorted starting structures were relaxed again at a k-point where that band lies 0.18 eV higher. The lowest structure that kept those electrons localised gave no such state back at the usual k-point, with its atoms held. A DX centre isn't ruled out."]}, "run_times": {"this_property": ["Our DFT code, r²SCAN single point, 2 runs (8 atoms): 13 s (256 k-points) and 15 s (54 k-points) on 4 vCPUs.", "Our DFT code, r²SCAN single point with band energies, 3 runs (8 atoms): from 7 s (54 k-points, bands at 19 k-points) to 11 s (5×5×5 k-mesh, bands at 4 k-points) on 4 vCPUs (Intel Xeon), summing to 26 s.", "Our DFT code, HSE06 single point with band energies (8 atoms, 5×5×5 k-mesh, bands at 5 k-points): 77 s on 16 vCPUs (AMD EPYC).", "Our DFT code, r²SCAN DFPT Γ-point phonons, permittivity and Born charges with their ground state (8 atoms, 5×5×5 k-mesh, further k-points of its own for the field's response): 90 s on 16 vCPUs (AMD EPYC).", "pydefect, finite-size charge corrections, 16 runs: 2 to 3 s each on 4 vCPUs, summing to 43 s.", "Its runs, timed or not, include those on the perfect crystal, and any on an element, but not those behind its hull of competing phases."]}}